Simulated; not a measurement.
{"what": "The passage of one Si atom through graphene with a trivacancy.", "series": ["Non-metal atoms through graphene with a trivacancy (the atom changes)", "Si atoms through openings in graphene (the opening changes)"], "method": "Plane-wave PAW DFT in VASP 6.6.1, with Gaussian smearing of 0.05 eV, and a correction of the energy for the cell's dipole. Structures, and every value that names no other method, are from r²SCAN+rVV10 on a shifted 2×2 k-mesh, at its own lattice constant. Structures, paths and vibrations are on quicker settings (450 eV, coarser grids and softer datasets), and the values under energies are single points at 500 eV. At each minimum and top the next lower total moment was tried too. So was the next higher, if the free guest and the empty sheet have that much, if moments were opposed, or if the gap for turning a spin was under 1.2 eV. Where a low-lying state had two or more unpaired electrons on separate atoms, one start with those opposed was tried as well. The values of HSE06+D3(BJ), rev-vdW-DF2, RPBE+D3(0) are single points at those structures, from r²SCAN+rVV10's lowest spin state and any of another total within 0.4 eV, and not their own minima or saddles. D3 is added by the library dftd3, with no three-body term. Each value under energies includes the change that r²SCAN+rVV10 gave on a shifted 4×4 k-mesh. The periodic cell is neutral, with one guest, and the sheet free-standing, with no substrate or field. Spin is collinear, with no spin–orbit coupling. Energies are static, with no zero-point or thermal terms, except where they say so.", "search": "The learned potential PET-MAD-S 1.6 proposed the structures: it dropped the atom on up to ten spots of each face (or of one, where they're alike) and put it at 16 random places in the sheet, all within 2.9 Å of the defect's middle. The minima and tops given here were then relaxed in r²SCAN+rVV10, with every atom free and the cell fixed, by our own optimiser. A hop's images were roughly relaxed across it, each with a spring to its proposed place, and its saddle was then converged with no spring. A saddle's order was tested only in the guest's own vibrations. The atom was also dropped into the widest channel in r²SCAN+rVV10 itself, and straight over the potential's best landing if that lay within the sheet and no other drop had reached it. The path is the lowest over all those hops, which may be joined through copies by symmetry. Hops that looked far lower than the highest weren't climbed. No path was tried on which the atom stays behind in place of one of the sheet's, or carries one away, so a lower route may exist.", "lab_check": "This kind missed its only measured barrier: r²SCAN+rVV10 gives 4.2 eV for H through flat graphene, four times the 1.0 eV that one lab infers for it (Sun et al., arXiv:1912.09220), perhaps of another process. H's binding to graphene is within 3% of a value inferred from its lifetime on graphite, and Si's bond in graphene's vacancy within 4% of its imaged length. Six of seven observed sites or moments are right. The exception is H on h-BN, which is seen on B in a thin film, and here rests unbonded. Nothing is checked for the chalcogenides, or for a barrier at a defect.", "known_errors": "The search can miss a lower path or minimum. Two random cases that were searched again, harder and from another seed, gave the same within 1 meV, which is too few to say how often. The cell's size is still untested for atoms. The other functionals are at the main one's lattice constant, so part of their spread is strain. In graphene and h-BN, RPBE gains about 0.8 eV for each Å by which the sheet's bonds lengthen in all, which can be most of a low barrier, and rev-vdW-DF2 a third of that. ", "definitions": "A minimum counts if the guest has pulled none of the sheet's atoms from its place and lies within 3.7 Å of the defect's axis, or else only where no other was found. A landing is the lowest such one that an atom dropped from that side relaxed into, which can lie within the sheet, or any lower one on the paths at over 0.5 Å from the middle on that side, if the way from there has the same top. A barrier is the path's top over that landing, so it leaves out the energy to get away again afterwards. The binding energy is the free atom's and the empty sheet's, less that of the deepest minimum that counts, which needn't lie on the path. A height is over the sheet's middle plane, as that lies about the atom. ", "empty_sheet": {"cell": "C69", "lattice_constant_A": 2.456, "faces_are_alike": true, "widest_straight_channel_radius_to_the_nuclei_A": 1.9, "buckling_A": 0.0, "cell_moment_muB": {"r²SCAN+rVV10": 1.0, "HSE06+D3(BJ)": 1.0, "rev-vdW-DF2": 1.0, "RPBE+D3(0)": 1.0}, "about": "It was relaxed from the lowest form that an earlier search, in our DFT code, had found from starts near the plain cut. One whose atoms have hopped to other sites could be lower.", "largest_move_as_the_opening_relaxed_A": 0.47}, "free_atom_moment_muB": {"r²SCAN+rVV10": 2.0, "HSE06+D3(BJ)": 2.0, "rev-vdW-DF2": 2.0, "RPBE+D3(0)": 2.0}, "outcome": "In r²SCAN+rVV10 no hump of the path rises 0.02 eV over its highest minimum, so that minimum is given as its top. In r²SCAN+rVV10 the top lies 8.1 eV under the free atom, so the barrier and any rate are only those of moving between two bound sites, and not of getting free. In r²SCAN+rVV10 the opening holds the atom 7.5 eV more tightly than the perfect sheet's face does, so getting away costs more than passing.", "energies": {"barrier_from_above_eV": {"r²SCAN+rVV10": 0.0, "HSE06+D3(BJ)": 0.0, "rev-vdW-DF2": 0.0, "RPBE+D3(0)": 0.0}, "binding_energy_eV": {"r²SCAN+rVV10": 8.07, "HSE06+D3(BJ)": 8.35, "rev-vdW-DF2": 7.69, "RPBE+D3(0)": 6.93}, "top_over_the_free_atom_eV": {"r²SCAN+rVV10": -8.07, "HSE06+D3(BJ)": -8.35, "rev-vdW-DF2": -7.69, "RPBE+D3(0)": -6.93}, "deepest_minimum_over_an_adatom_on_the_perfect_sheet_eV": {"r²SCAN+rVV10": -7.5, "HSE06+D3(BJ)": -7.81, "rev-vdW-DF2": -7.01, "RPBE+D3(0)": -6.5}, "top_over_an_adatom_on_the_perfect_sheet_eV": {"r²SCAN+rVV10": -7.5, "HSE06+D3(BJ)": -7.81, "rev-vdW-DF2": -7.01, "RPBE+D3(0)": -6.5}}, "agreement": {"barrier_from_above": "The 4 functionals span 0.000 eV, and agree on the sign.", "binding_energy": "The 4 functionals span 1.42 eV (18% of r²SCAN+rVV10's value), and agree on the sign.", "top_over_the_free_atom": "The 4 functionals span 1.42 eV (18% of r²SCAN+rVV10's value), and agree on the sign."}, "landing_from_above": {"height_A": 0.1, "nearest_neighbours_A": {"C": [1.73, 1.76, 1.87]}, "moment_in_the_guest's_paw_sphere_muB": 0.0, "guest_bader_charge_e": 2.46, "largest_move_of_a_sheet_atom_A": 0.49, "sheet_bonds_opened": ["C–C from 1.83 to 2.69 Å"], "cell_moment_muB": 0}, "top_of_the_path": {"height_A": 0.1, "nearest_neighbours_A": {"C": [1.73, 1.76, 1.87]}, "moment_in_the_guest's_paw_sphere_muB": 0.0, "guest_bader_charge_e": 2.46, "largest_move_of_a_sheet_atom_A": 0.49, "sheet_bonds_opened": ["C–C from 1.83 to 2.69 Å"], "cell_moment_muB": 0, "energy_of_deforming_the_sheet_alone_eV": 1.81}, "path": {"about": "From above to below, in r²SCAN+rVV10 on the quicker settings and the coarser mesh. Energies count from the landing from above, and the images' include the smearing's entropy. Images are only roughly relaxed, on springs, and can lie a few per cent over a saddle. Of two humps in a hop that mirror each other only one was climbed.", "steps": [{"minimum_eV": 0.0, "height_A": 0.1, "nearest_neighbours_A": {"C": [1.73, 1.76, 1.87]}}, {"hop": "climbed", "top_eV": "at one of its ends", "images_height_A": [0.1, 0.05, 0.0, -0.05, -0.1], "images_eV": [0.0, 0.0, 0.0, 0.0, 0.0], "images_cell_moment_muB": [0.0, 0.0, 0.0, 0.0, 0.0]}, {"minimum_eV": 0.0, "height_A": -0.1, "nearest_neighbours_A": {"C": [1.73, 1.76, 1.87]}}], "crosses_this_far_from_the_axis_A": 0.9}, "structures": {"about": "Cartesian positions in Å, from r²SCAN+rVV10, of the guest and then of 24 of the sheet's atoms about its way.", "cell": [[14.737, 0.0, 0.0], [-7.368, 12.762, 0.0], [0.0, 0.0, 14.0]], "empty": ["C -1.23 2.19 0.00", "C 0.00 1.60 0.00", "C -1.24 3.63 0.00", "C 1.39 -1.62 0.00", "C 2.46 -2.60 0.00", "C 2.37 -0.11 0.00", "C 3.69 -0.62 0.00", "C 1.23 2.19 0.00", "C 2.40 1.37 0.00", "C 0.00 4.33 0.00", "C 1.24 3.63 0.00", "C 3.74 -2.02 0.00", "C -4.91 0.12 0.00", "C -3.69 -0.61 0.00", "C -2.44 -4.03 0.00", "C -1.20 -4.69 0.00", "C -3.74 -2.02 0.00", "C -2.46 -2.60 0.00", "C -2.38 -0.10 0.00", "C -3.65 2.17 0.00", "C -2.40 1.37 0.00", "C 0.00 -3.87 0.00", "C -1.39 -1.64 0.00", "C 0.00 -2.22 0.00"], "landing_from_above": ["Si -0.91 -0.19 0.17", "C -1.31 2.32 0.15", "C -0.14 1.52 0.12", "C -1.26 3.71 0.09", "C 1.43 -1.89 -0.09", "C 2.54 -2.70 -0.11", "C 2.40 -0.10 -0.05", "C 3.69 -0.64 -0.07", "C 1.12 2.14 0.04", "C 2.34 1.35 -0.02", "C -0.01 4.37 0.05", "C 1.19 3.60 0.03", "C 3.79 -2.04 -0.09", "C -4.95 0.18 0.12", "C -3.71 -0.51 0.17", "C -2.40 -4.06 -0.01", "C -1.18 -4.77 -0.06", "C -3.63 -1.93 0.10", "C -2.37 -2.61 0.04", "C -2.57 0.29 0.24", "C -3.78 2.35 0.13", "C -2.58 1.67 0.20", "C 0.09 -4.05 -0.09", "C -1.07 -1.94 0.02", "C 0.17 -2.60 -0.07"], "top_of_the_path": ["Si -0.91 -0.19 0.17", "C -1.31 2.32 0.15", "C -0.14 1.52 0.12", "C -1.26 3.71 0.09", "C 1.43 -1.89 -0.09", "C 2.54 -2.70 -0.11", "C 2.40 -0.10 -0.05", "C 3.69 -0.64 -0.07", "C 1.12 2.14 0.04", "C 2.34 1.35 -0.02", "C -0.01 4.37 0.05", "C 1.19 3.60 0.03", "C 3.79 -2.04 -0.09", "C -4.95 0.18 0.12", "C -3.71 -0.51 0.17", "C -2.40 -4.06 -0.01", "C -1.18 -4.77 -0.06", "C -3.63 -1.93 0.10", "C -2.37 -2.61 0.04", "C -2.57 0.29 0.24", "C -3.78 2.35 0.13", "C -2.58 1.67 0.20", "C 0.09 -4.05 -0.09", "C -1.07 -1.94 0.02", "C 0.17 -2.60 -0.07"]}, "run_times": ["r²SCAN+rVV10 relaxations of the perfect sheet's unit in VASP, at eight lattice constants (2 atoms): 292 s on 8 vCPUs (AMD EPYC).", "r²SCAN+rVV10 relaxation in VASP, with any trials of other spin states, 5 runs (69 to 70 atoms): 3,016 to 15,550 s each on 16 vCPUs (AMD EPYC).", "a search for resting places and paths, by the learned potential PET-MAD-S 1.6 (70 atoms): 145 s on 8 vCPUs (AMD EPYC).", "r²SCAN+rVV10 relaxation of one image across its path, in VASP, 3 runs (70 atoms): 862 to 1,323 s each on 16 vCPUs (AMD EPYC, Intel Xeon).", "single points in VASP, with any trials of other spin states, by r²SCAN+rVV10, rev-vdW-DF2, RPBE+D3(0), 2 runs (69 to 70 atoms): 6,139 to 7,873 s each on 16 vCPUs (AMD EPYC, Intel Xeon).", "single points in VASP, with any trials of other spin states, by r²SCAN+rVV10, HSE06+D3(BJ), 2 runs (69 to 70 atoms): 2,826 to 7,857 s each on 32 vCPUs (Intel Xeon).", "single points in VASP, with any trials of other spin states, by r²SCAN+rVV10 (69 atoms): 4,889 s on 16 vCPUs (AMD EPYC).", "single points in VASP, with any trials of other spin states, by r²SCAN+rVV10, rev-vdW-DF2, RPBE+D3(0) (1 atoms): 624 s on 8 vCPUs (AMD EPYC).", "single points in VASP, with any trials of other spin states, by r²SCAN+rVV10, HSE06+D3(BJ) (1 atoms): 360 s on 8 vCPUs (AMD EPYC).", "single points in VASP, with any trials of other spin states, by r²SCAN+rVV10 (1 atoms): 328 s on 8 vCPUs (AMD EPYC)."]}